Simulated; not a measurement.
{"formula": "Mn5Rh3", "space_group": "Cmmm", "property": "plasma frequency and Fermi velocity", "method": {"name": "r²SCAN", "program": "The DFT code and BoltzTraP2 26.3.1", "known_error": "In our tests on 28 metals, its plasma frequencies missed the measured ones by 13% in the median and were mostly too high, most of all in the magnets Fe and FeSn, at 1.7 and 2.6 times the measured."}, "notes": ["BoltzTraP2 interpolated the bands from 777 irreducible k-points. The sums over the Fermi surface are at 300 K, without spin–orbit coupling. The plasma frequency is Drude's, unscreened. All electrons are taken to have one mean free path λ, which isn't calculated. Correlations that make electrons heavier are left out.", "These are the figures of the magnetic order that is given, and can change much with that order.", "The remaining notes are on the crystal's structure and ground state.", "r²SCAN can give a metal moments that are too large, or that the real one lacks, and can choose the wrong order.", "r²SCAN's large moments on Mn made several metals' volumes over 5% too large in our tests."], "caution": "The crystal's structure or ground state is in some doubt; see the notes after the results.", "structure": {"cell": {"a": 7.439, "b": 7.572, "c": 3.98}, "sites": [["Mn", "2a", 0, 0, 0], ["Mn", "4e", 0.25, 0.25, 0], ["Mn", "4h", 0.2737, 0, 0.5], ["Rh", "2b", 0.5, 0, 0], ["Rh", "4j", 0, 0.2268, 0.5]], "relaxed_in": "r²SCAN", "starting_structure": "a calculated one from the Alexandria database"}, "values": {"plasma_frequency_eV": 3.04, "rms_fermi_velocity_1e5_m_per_s": 3.6, "resistivity_times_mean_free_path_1e-16_ohm_m2": 21.2, "lowest_plasma_frequency_eV": 2.84, "highest_plasma_frequency_eV": 3.34, "resistivity_times_mean_free_path_along_best_axis_1e-16_ohm_m2": 17.3, "resistivity_times_mean_free_path_along_worst_axis_1e-16_ohm_m2": 25.5, "spin_polarisation_of_current_percent": 18}, "ground_state": {"method": "r²SCAN", "program": "dft", "energy_above_hull_meV_per_atom": 0, "magnetic_order": "ferrimagnetic"}, "notes_on_the_results": {"notes": ["The plasma frequency is 3.34 eV along c, 2.91 along b and 2.84 along a, with a root mean square of 3.04.", "The resistivity times λ is 17.3 × 10⁻¹⁶ Ω m² along c, 22.5 along b and 25.5 along a, with a harmonic mean of 21.2.", "The mean plasma frequency is 2.34 eV for the majority spin and 1.94 eV for the minority spin, which add in squares. In these sums the two spins have 0.26 and 0.13 states per eV and atom, with root-mean-square velocities of 3.38 and 4.02 × 10⁵ m/s. With one relaxation time, the current's spin polarisation is 18%, in favour of the majority spin.", "The remaining notes are on the crystal's structure and ground state.", "The crystal's relaxation moved far from the starting structure."]}, "run_times": {"this_property": ["r²SCAN single point with band energies, 6 runs (8 atoms, 800 k-points, spin-polarised): from 15 s (bands at 300 k-points) to 43 s (bands at 388 k-points) on 16 vCPUs, summing to 3.0 min.", "BoltzTraP2, band interpolation and Boltzmann transport, 3 runs (8 atoms, 11 bands): from 5 s (124 irreducible k-points) to 11 s (777 irreducible k-points) on 4 vCPUs (AMD EPYC), summing to 21 s.", "Together these used 49 vCPU-minutes."]}}